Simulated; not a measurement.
{"formula": "Pd2Sb", "space_group": "Cmc2_1", "property": "plasma frequency and Fermi velocity", "method": {"name": "r²SCAN", "program": "Our DFT code and BoltzTraP2 26.3.1", "known_error": "In our tests on 28 metals, its plasma frequencies missed the measured ones by 13% in the median and were mostly too high, most of all in the magnets Fe and FeSn, at 1.7 and 2.6 times the measured."}, "notes": ["BoltzTraP2 interpolated the bands from 1194 irreducible k-points. The sums over the Fermi surface are at 300 K, without spin–orbit coupling. The plasma frequency is Drude's, unscreened. All electrons are taken to have one mean free path λ, which isn't calculated. Correlations that make electrons heavier are left out."], "structure": {"cell": {"a": 3.459, "b": 17.542, "c": 6.958}, "sites": [["Pd", "4a", 0, 0.0384, 0], ["Pd", "4a", 0, 0.1752, 0.3969], ["Pd", "4a", 0, 0.3298, 0.5506], ["Pd", "4a", 0, 0.4135, 0.1772], ["Sb", "4a", 0, 0.2048, 0.7768], ["Sb", "4a", 0, 0.4426, 0.806]], "relaxed_in": "r²SCAN", "starting_structure": "a calculated one from the Materials Project"}, "values": {"plasma_frequency_eV": 3.14, "rms_fermi_velocity_1e5_m_per_s": 5.27, "resistivity_times_mean_free_path_1e-16_ohm_m2": 27.8, "lowest_plasma_frequency_eV": 2.94, "highest_plasma_frequency_eV": 3.4, "resistivity_times_mean_free_path_along_best_axis_1e-16_ohm_m2": 25.7, "resistivity_times_mean_free_path_along_worst_axis_1e-16_ohm_m2": 30.1}, "ground_state": {"method": "r²SCAN", "program": "our DFT code", "energy_above_hull_meV_per_atom": 0, "magnetic_order": "none"}, "notes_on_the_results": {"notes": ["The plasma frequency is 3.40 eV along a, 3.05 along b and 2.94 along c, with a root mean square of 3.14. On their own k-mesh, these sums have 0.24 states per eV and atom at the Fermi level.", "The resistivity times λ is 25.7 × 10⁻¹⁶ Ω m² along a, 28.1 along b and 30.1 along c, with a harmonic mean of 27.8.", "The remaining notes are on the crystal's structure and ground state.", "An estimate puts this formula's other structure higher. It rests on a stored DFT result in ABINIT's r²SCAN, shifted by a fit to the scale of our DFT code's r²SCAN. Only the shift depends on a structure that a learned potential relaxed."]}, "run_times": {"this_property": ["Our DFT code, r²SCAN single point with band energies, 8 runs (12 atoms, 240 k-points): from 17 s (bands at 80 k-points) to 49 s (bands at 597 k-points) on 16 vCPUs (AMD EPYC), summing to 4.8 min.", "BoltzTraP2, band interpolation and Boltzmann transport, 4 runs (12 atoms, 6 bands): from 4 s (80 irreducible k-points) to 10 s (1,194 irreducible k-points) on 4 vCPUs (AMD EPYC), summing to 22 s.", "Together these used 78 vCPU-minutes."]}}